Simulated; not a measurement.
{"formula": "Li12Mn2O9", "space_group": "P1", "property": "relaxed structure and formation energy", "method": {"name": "r²SCAN+U (U = 1.7 eV on Mn)", "program": "dft", "known_error": "On oxides and halides with a U in our tests, it missed measured formation enthalpies by 0.03 eV per atom and volumes by 1% on average. Its competing phases and elements may have used any of our builds. Put on one zero, their energies agreed within 0.13 meV per atom in nine of ten, but about one magnetic run in fifty ended in another state."}, "notes": ["A learned potential took the relaxation's first steps, and DFT finished it. No distortion of lower symmetry was looked for, except any that an order of spins or orbitals brings, so the crystal may be unstable against one.", "The hull is built from a list of measured and predicted phases of these elements, in the same method. Most of those were relaxed by a learned potential and then loosely by DFT, which in a few left the potential's cell as it was.", "The energies of the metals with a U, and of O₂, F₂ and Cl₂, each have a shift that is fitted to measured formation enthalpies.", "A label such as Li1 counts that element's sites, in the structure's order.", "The formation energy is relative to bcc Li, Mn's fitted energy and O₂'s fitted energy.", "In our tests on oxides, the gap in r²SCAN with a U missed measured ones by 0.5 eV on average, and was about as often too wide as too narrow.", "r²SCAN+U can choose the wrong magnetic order, or give one to a crystal that really has none."], "caution": "Some of these results are doubtful; see the notes after them.", "structure": {"cell": {"a": 5.569, "b": 5.659, "c": 8.019, "alpha": 87.54, "beta": 87.01, "gamma": 62.47}, "sites": [["Li", "1a", 0, 0, 0], ["Li", "1a", 0.0087, 0.6605, 0.8278], ["Li", "1a", 0.0454, 0.3683, 0.1356], ["Li", "1a", 0.2721, 0.0946, 0.8186], ["Li", "1a", 0.3176, 0.9726, 0.3112], ["Li", "1a", 0.3423, 0.7148, 0.6578], ["Li", "1a", 0.5973, 0.1108, 0.1425], ["Li", "1a", 0.6621, 0.4035, 0.3221], ["Li", "1a", 0.6742, 0.9808, 0.6606], ["Li", "1a", 0.6935, 0.3345, 0.8066], ["Li", "1a", 0.9235, 0.7464, 0.3219], ["Li", "1a", 0.9748, 0.059, 0.5108], ["Mn", "1a", 0.2762, 0.366, 0.4985], ["Mn", "1a", 0.5926, 0.705, 0.0147], ["O", "1a", 0.0226, 0.3329, 0.3732], ["O", "1a", 0.2559, 0.7031, 0.4235], ["O", "1a", 0.3186, 0.0412, 0.0622], ["O", "1a", 0.3619, 0.3584, 0.7183], ["O", "1a", 0.6125, 0.0768, 0.4094], ["O", "1a", 0.6233, 0.7129, 0.7768], ["O", "1a", 0.7222, 0.3474, 0.0653], ["O", "1a", 0.8918, 0.7454, 0.0891], ["O", "1a", 0.9972, 0.9976, 0.7475]], "relaxed_in": "r²SCAN+U (U = 1.7 eV on Mn)", "before_relaxation": {"source": "a calculated one from the Materials Project", "space_group": "P1", "cell": {"a": 5.674, "b": 5.764, "c": 8.162, "alpha": 87.75, "beta": 87.15, "gamma": 62.18}, "sites": [["Li", "1a", 0, 0, 0], ["Li", "1a", 0.0083, 0.6616, 0.8277], ["Li", "1a", 0.042, 0.369, 0.1356], ["Li", "1a", 0.2666, 0.0982, 0.817], ["Li", "1a", 0.3199, 0.9738, 0.3116], ["Li", "1a", 0.3391, 0.7166, 0.6568], ["Li", "1a", 0.5955, 0.1136, 0.1414], ["Li", "1a", 0.6548, 0.4127, 0.3219], ["Li", "1a", 0.6734, 0.9771, 0.6574], ["Li", "1a", 0.6879, 0.3333, 0.8076], ["Li", "1a", 0.9269, 0.7492, 0.319], ["Li", "1a", 0.9708, 0.0662, 0.5108], ["Mn", "1a", 0.2749, 0.3683, 0.4976], ["Mn", "1a", 0.5933, 0.707, 0.012], ["O", "1a", 0.0205, 0.3364, 0.373], ["O", "1a", 0.2593, 0.7031, 0.4218], ["O", "1a", 0.3175, 0.042, 0.0616], ["O", "1a", 0.3566, 0.3603, 0.7177], ["O", "1a", 0.6122, 0.0792, 0.408], ["O", "1a", 0.6212, 0.7121, 0.7753], ["O", "1a", 0.719, 0.3504, 0.0648], ["O", "1a", 0.8931, 0.7454, 0.087], ["O", "1a", 0.9938, 0.9986, 0.7466]]}}, "values": {"formation_energy_eV_per_atom": -1.991, "energy_above_hull_meV_per_atom": 91, "band_gap_eV": 1.2, "gap_is_direct": false, "least_direct_gap_eV": 1.23, "density_g_per_cm3": 2.5, "volume_Å3_per_atom": 9.73, "magnetic_order": "ferromagnetic", "kind_of_order_is_decided_in_this_method": true, "net_moment_μB_per_formula_unit": 8.0, "dimensions_of_bonding": 3, "is_polar": true, "nearest_neighbours_Å": {"Mn–O": 1.84, "Li–O": 1.85}, "neighbours": {"Li1, Li6 and Li7": "4 O at 1.85 to 2.14 Å [LiO₄, with angles of 93 to 139°]", "Li2 and Li8": "4 O at 1.92 to 2.24 Å [LiO₄, with angles of 91 to 131°]", "Li3": "4 O at 1.87 to 1.97 Å [LiO₄, with angles of 93 to 142°]", "Li4, Li5, Li9, Li11 and Li12": "4 O at 1.87 to 2.18 Å [LiO₄, with angles of 89 to 129°]", "Li10": "4 O at 1.93 to 2.10 Å [LiO₄, with angles of 92 to 133°]", "Mn1 and Mn2": "4 O at 1.84 to 1.96 Å [MnO₄, with angles of 98 to 144°]", "O1, O3, O4 and O7": "1 Mn at 1.84 to 1.86 Å and 5 Li at 1.85 to 2.17 Å", "O2 and O6": "5 Li at 1.87 to 2.24 Å and 1 Mn at 1.91 to 1.93 Å", "O5": "1 Mn at 1.96 Å and 6 Li at 1.99 to 2.18 Å", "O8": "5 Li at 1.89 to 2.17 Å and 1 Mn at 1.91 Å", "O9": "7 Li at 1.91 to 2.03 Å"}, "shortest_distances_of_other_pairs_Å": {"Li–Li": 2.21, "Li–Mn": 2.57}, "lowest_mixture_of_other_formulas": [{"formula": "Li2O", "space_group": "Fm-3m", "share_of_atoms": 0.652, "formation_energy_eV_per_atom": -2.031, "structure_is_from": "the Materials Project"}, {"formula": "LiMnO2", "space_group": "P2_1/c", "share_of_atoms": 0.348, "formation_energy_eV_per_atom": -2.177, "structure_is_by_analogy": true}], "energy_above_that_mixture_meV_per_atom": 91}, "notes_on_the_results": {"notes": ["Through its 4 O, each Li shares edges with 3 to 5 Li and 0 to 1 Mn, and corners with 8 to 12 Li (Li–O–Li 88 to 173°) and 1 to 3 Mn. Through its 4 O, Mn1 shares edges with 5 Li, and corners with 11 Li. Through its 4 O, Mn2 shares edges with 5 Li, and corners with 10 Li.", "The LiMnO₂ in the mixture lies 10 meV per atom below a measured form, which is in space group Pmmn (COD 4001898).", "No other structure of this formula was found to lie lower.", "Occupations of the d shells' natural orbitals, out of 1 for each spin, with U = 1.7 eV on Mn: Mn1, majority 1.00, 0.99 × 3, 0.45 and minority 0.24, 0.15 × 2, 0.12, 0.09; Mn2, majority 1.00 × 2, 0.99, 0.98, 0.44 and minority 0.25, 0.16, 0.15, 0.12, 0.09.", "The electrons with a U may settle in several states, and this is the lowest that a search found in this cell.", "The band gap is indirect, from the zone-boundary point k = (0.5, 0.5, 0.5) to a point near k = (0.43, 0.17, −0.36). Both edges of the gap belong to the majority spin. The least direct gap within one spin lies at the zone-boundary point k = (0.5, 0.5, 0.5). Here k is in the reciprocal axes of the conventional cell."]}, "run_times": {"relaxation_and_ground_state": ["The learned potential PET-OMat, first guess at the structure, which DFT may not use (23 atoms): 10 s on 4 vCPUs (Intel Xeon).", "r²SCAN+U single point, 29 runs (spin-polarised): from 5 s (23 atoms, 32 k-points, light settings) to 94 s (92 atoms, 56 k-points) on 16 vCPUs (AMD EPYC), summing to 6.5 min.", "r²SCAN+U search for the lowest filling of the orbitals, 2 runs (23 atoms, 12 k-points, spin-polarised, light settings): 10 to 14 s each on 4 vCPUs (AMD EPYC).", "r²SCAN+U relaxation (23 atoms, 48 k-points, spin-polarised, 6 steps): 12 s on 16 vCPUs (AMD EPYC).", "r²SCAN+U single point with band energies, 3 runs (23 atoms, 224 k-points, spin-polarised): from 22 s (bands at 15 k-points) to 36 s (bands at 177 k-points) on 16 vCPUs (AMD EPYC), summing to 84 s.", "Together these used 2.2 vCPU-hours."]}}